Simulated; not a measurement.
{"formula": "MnO2", "space_group": "C2/m", "property": "band gap and magnetic moments under pressure", "method": {"name": "r²SCAN+U (U = 1.7 eV on Mn), from cells of slightly less and more volume with the shape and atoms relaxed, at 0 K", "program": "dft", "known_error": "In our tests of r²SCAN on nine mostly stiff crystals without moments, the gap's dE/d ln V was on average 1.0 eV from the measured one and its dE/dP 7 meV per GPa, though a soft crystal's error per GPa can be many times that, and those tests say nothing of a magnet's slopes."}, "notes": ["The remaining notes are on the crystal's structure and ground state.", "In our tests on oxides, the gap in r²SCAN with a U missed measured ones by 0.5 eV on average, and was about as often too wide as too narrow.", "r²SCAN+U can choose the wrong magnetic order, or give one to a crystal that really has none."], "structure": {"cell": {"a": 13.619, "b": 2.87, "c": 4.467, "beta": 92.57}, "sites": [["Mn", "2a", 0, 0, 0], ["Mn", "4i", 0.3412, 0, 0.4788], ["O", "4i", 0.0994, 0, 0.3104], ["O", "4i", 0.2281, 0, 0.7148], ["O", "4i", 0.4378, 0, 0.1873]], "relaxed_in": "r²SCAN+U (U = 1.7 eV on Mn)", "starting_structure": "a calculated one from the Materials Project"}, "values": {"gap_slope_with_pressure_meV_per_GPa": 7.0, "gap_slope_with_log_volume_eV": -1.19, "least_direct_gap_slope_with_log_volume_eV": -1.83, "log_moment_slope_with_log_volume": 0.46, "hydrostatic_bulk_modulus_GPa": 172}, "measured": ["Measured on MnO2 (pyrolusite, P42/mnm): bulk modulus 260 GPa (isothermal).", "Measured on MnO2 (phase not stated): bulk modulus 340 GPa (polycrystal, adiabatic, Birch-Murnaghan fit, initial density 4.31 g/cm3, shock-wave Hugoniot)."], "ground_state": {"method": "r²SCAN+U", "program": "dft", "energy_above_hull_meV_per_atom": 0, "band_gap_eV": 1.16, "magnetic_order": "ferrimagnetic"}, "notes_on_the_results": {"notes": ["With 2% less and more volume (steps of 0.02 in ln V), and the shape and atoms relaxed, in the same magnetic order, the pressure changes by +3.47 and −3.39 GPa, which is a bulk modulus of 172 GPa. Each 1% of volume changes a by 0.03%, b by 0.20% and c by 0.77%, and the angles too.", "The r²SCAN+U gap changes by +25 meV when squeezed and by −22 meV when stretched, so dE/d ln V is −1.19 eV and dE/dP is 7.0 meV per GPa.", "The least direct gap changes by +37 meV when squeezed and by −36 meV when stretched, so its dE/d ln V is −1.83 eV and its dE/dP is 10.7 meV per GPa.", "The integral of the spin density's size, which is 1.05 μB per atom, changes by −0.87% when squeezed and by +0.96% when stretched, so d ln m/d ln V is 0.46. The net moment doesn't change."]}, "run_times": {"this_property": ["r²SCAN+U relaxation in a fixed cell, 9 runs (9 atoms, 450 k-points, spin-polarised): from 15 s (3 steps) to 24 s (5 steps) on 16 vCPUs (AMD EPYC), summing to 2.7 min.", "r²SCAN+U single point with band energies, 3 runs (9 atoms, 450 k-points, bands at 90 k-points, spin-polarised): 8 to 12 s each on 16 vCPUs (AMD EPYC), summing to 30 s.", "Together these used 51 vCPU-minutes."]}}